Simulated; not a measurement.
{"formula": "RuIr6Zn", "space_group": "P4/mmm", "property": "orbital make-up of the electronic states", "method": {"name": "r²SCAN, with Löwdin's projections of the states", "program": "our DFT code", "known_error": "In our tests on 61 crystals, our DFT code and VASP agreed within 0.05 eV on a centre and 1 point on a share nine times in ten, but another choice of orbitals often changes a share by 10 to 60% of itself, and typically moves a centre by 0.1 eV, or by 0.3 for an early metal's d and 0.7 for a metal's p."}, "notes": ["Our DFT code projects the states on free atoms' orbitals, made orthogonal by Löwdin's method, and our own script averages over energy, so counts and shares are approximate.", "A shell's centre is the mean energy of the middle 80% of its filled states, over all its element's atoms, and its marks are the means around their 10% and 90% points. Its count includes its share of the bonds, so a formally empty shell has one too.", "In our tests against measurement (in arXiv:1505.05245 and arXiv:2007.11150), r²SCAN put the d states of Zn and Cd 1.6 to 3.2 eV too high.", "Energies are from the Fermi level, and states are counted down to −12 eV, or −17 for Zn 3d. A shell may have gaps between its marks, so its centre is a mean and needn't be a level. Weight in a distant band can pull a mark far out, and the centre too.", "Densities of states are of both spins, and are converged to about 5%, except beside narrow peaks and in dips. Those at the Fermi level are averaged over about 0.1 eV, so beside a steep edge they take in its tail.", "The rest of the states lies in shells that aren't named, such as most elements' outer s, or in no orbital, as between the atoms. Most metals' empty p shells aren't projected on, so their neighbours' counts and shares take in part of that weight.", "These states are calculated without spin–orbit coupling, which would split Ir 5d."], "structure": {"cell": {"a": 3.83, "c": 7.66}, "sites": [["Ru", "1a", 0, 0, 0], ["Ir", "1c", 0.5, 0.5, 0], ["Ir", "1d", 0.5, 0.5, 0.5], ["Ir", "4i", 0, 0.5, 0.2455], ["Zn", "1b", 0, 0, 0.5]], "relaxed_in": "r²SCAN", "starting_structure": "a calculated one from the Alexandria database"}, "values": {"filled_shells": {"Ru 4d": {"electrons_per_atom": 7.2, "centre_eV": -3.61, "lower_mark_eV": -6.6, "upper_mark_eV": -0.8}, "Ir 5d": {"electrons_per_atom": 7.9, "centre_eV": -3.52, "lower_mark_eV": -6.6, "upper_mark_eV": -0.7}, "Zn 3d": {"electrons_per_atom": 10.0, "centre_eV": -7.16, "lower_mark_eV": -7.6, "upper_mark_eV": -5.7}}, "states_at_the_fermi_level_per_eV_per_atom": 0.73, "mean_states_per_eV_per_atom_in_ranges_from_the_fermi_level": {"−1.5 to 0 eV": 1.09, "−0.3 to 0 eV": 0.86, "0 to 0.3 eV": 0.65, "0 to 1.5 eV": 0.85}, "shares_at_the_fermi_level_percent": {"Ir 5d": 77, "Ru 4d": 14, "Zn 3d": 1, "the rest": 9}, "states_at_the_fermi_level_per_eV_per_atom_of_its_element": {"Ru 4d": 0.79, "Ir 5d": 0.74, "Zn 3d": 0.029}}, "ground_state": {"method": "r²SCAN", "program": "our DFT code", "energy_above_hull_meV_per_atom": 35, "magnetic_order": "none"}, "notes_on_the_results": {"notes": ["Within 1.5 eV of the Fermi level the density of states, per eV and atom and averaged over about 0.1 eV, is highest (1.32) at −1.15 eV. Within 1.5 eV of the Fermi level it is lowest (0.59) at +0.50 eV."]}, "run_times": {"this_property": ["Our DFT code, r²SCAN single point with density of states (8 atoms, 405 k-points, 2,601-point k-mesh for the density of states): 40 s on 4 vCPUs (AMD EPYC)."]}}